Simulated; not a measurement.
{"formula": "MgRuP", "space_group": "Pnma", "property": "Bader charges", "method": {"name": "r²SCAN, with Bader's analysis of the density", "program": "our DFT code", "known_error": "In our tests on over 100 crystals, our DFT code's and VASP's mean charges of an element differed by 0.01 e in the median, and by about 0.3 e at most, in perchlorates, where our DFT code's match a calculation with all the electrons."}, "notes": ["A Bader charge is not an oxidation state: in a salt it's usually smaller, and in an alloy it also counts how the atoms share the space.", "Our own script averages the atoms' charges, and gives any maximum of the density on a bond between two like atoms of a non-metal or metalloid to those atoms.", "Electrons between the atoms, as in an electride, count as an atom's unless the density has a maximum there."], "values": {"mean_charges_e": {"Mg": 1.64, "Ru": -0.65, "P": -0.98}, "mean_basin_volumes_Å3": {"Mg": 5.5, "Ru": 19.4, "P": 18.9}}, "structure": {"cell": {"a": 6.493, "b": 3.885, "c": 6.942}, "sites": [["Mg", "4c", 0.0172, 0.25, 0.1666], ["Ru", "4c", 0.1523, 0.25, 0.5487], ["P", "4c", 0.2935, 0.25, 0.8683]], "relaxed_in": "r²SCAN", "starting_structure": "a calculated one from the Open Quantum Materials Database"}, "ground_state": {"method": "r²SCAN", "program": "our DFT code", "energy_above_hull_meV_per_atom": 0, "magnetic_order": "none"}, "run_times": {"this_property": ["Our DFT code, r²SCAN single point with Bader charges (12 atoms, 540 k-points): 12 s on 16 vCPUs (AMD EPYC)."]}}